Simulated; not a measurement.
{"film": "Mo", "face": "Mo(111)", "precursor": "MoO2(acac)2", "co_reactants": ["CH3OH"], "abbreviations": {"Hacac": "acetylacetone (enol), C5H8O2", "acac": "acetylacetonate, C5H7O2"}, "about": "A calculated cycle of thermal atomic layer deposition (ALD), in growth on one face of the film itself, so it says nothing of nucleation on another material. Its values are calculated, and use a measurement only where they say so. The precursor and the process may never have been tried, and volatility wasn't calculated. * marks an adsorbed species, (g) a gas and (s) a solid. Formulas show which atoms are joined, and no multiple bonds.", "caveat": "In rev-vdW-DF2's tests of this slab with Cl, CO and an adatom, a finer k-mesh than the energies' moved an energy of adsorption by up to 0.03 eV (1.5%), a wider cell (where the site was the same) by 0.010 eV (0.6%), and more held layers by 0.06 eV (3.7%), where the percentages are of those energies' mean size.", "series": ["Thermal ALD on Mo(111) with CH3OH, in which the metal's precursor changes", "Thermal ALD on Mo(111) from MoO2(acac)2, in which the co-reactant changes", "Thermal ALD from MoO2(acac)2 and CH3OH, in which the film or its face changes"], "conditions": "MoO2(acac)2 at 10 Pa for 2 s, then CH3OH at 100 Pa for 10 s, each followed by 5 s in vacuum.", "method": {"slab": "The slab was cut from the crystal at rev-vdW-DF2's lattice (a = 3.149 Å), and is 9.7 Å thick, with its lowest 50% of atoms held. In rev-vdW-DF2 its surface energy is 8% above that of the lowest face that was tried, (110).", "dft": "Plane-wave PAW DFT in our DFT code. Each adsorbed fragment and each step was calculated alone on a slab about 11 to 14 Å wide. Learned potentials proposed poses and paths, and rev-vdW-DF2 gave the structures and the adsorbates' harmonic vibrations. r²SCAN+rVV10, optB88-vdW and RPBE are single points on those. optB88-vdW is close kin to rev-vdW-DF2, so their agreement shows little. RPBE has no dispersion, and can leave a molecule unbound on those structures, which acts as a false barrier to its landing, so its kinetics means little for bulky precursors.", "network": "The steps were listed by rule: the loss of each ligand, the scissions of small fragments, chosen transfers of H and of ligands, and the ways to volatile products. A step outside that list may be faster. A metal complex or silane that any of our cycles doses is taken only in the pose in which it lands, even where a step makes it on the face. Some have a form that is lower by 0.2 to about 2 eV, so such a step can be far too slow. A larger ligand breaks down only by the one or two routes that a rough search with the learned potential PET-MAD found easiest, and takes H in one order. That choice matters: for one Ru precursor, adding other cycles' carbon fragments cut the growth 7 to 600 times, and the precursor's own deposition thousands of times.", "rates": "Harmonic transition-state theory, on the adsorbates' own modes less a saddle's lowest, with those under 50 cm⁻¹ raised to that, and ideal gases with their full entropy. There's no tunnelling, and equivalent paths count once. Diffusion and a molecule's landing in its adsorbed state are assumed to have no barrier. An atom joins or leaves a solid, with no barrier, as a bare adatom. On a flat face a lone one usually lies well above the solid, so the last ligand may leave more easily at a real step or island. A metal atom can also do so with one of the face's O, as at a kink, and in a further run with one halogen. Either can give etching, which may or may not be real. Where DFT's layers of a compound film's own elements, or of Al or Zn, gather into islands, atoms also pass straight between those and the solids, which can speed etching as well as growth, though a step's values are a lone adatom's. Other atoms first have to leave theirs.", "simulation": "Our own mean-field rate equations, with 15 sites a nm² and nothing fitted to measurements, ran from the clean face for up to 100 cycles. Residues can go on building up for thousands, so even a growth that isn't marked as still changing may later fall, or stop. By-products never return, one with a metal, Si or B but no C or H leaves no faster than its vapour pressure in that functional allows (where it isn't also a reactant, and the calculated solids and 100 Pa of O2 can make it up; RPBE's is often many powers of ten above the others', and can give false etching), and the face keeps its structure. In a cycle, residues stay on top and block the face, and a solid that their chemical potentials favour is only noted. The precursor was also run by itself, on the steps that all its cycles on this face share, and once more with its metal's carbides, nitrides, oxides and phosphides free to grow and one atomic layer of the film within reach. Any carbon of its own can also become graphite, with no barrier, in a third such run, and in no other. In those three its own O, and its N except on a nitride, are crowded as its other fragments are. No other solid has a surface of its own, so the model can miss the growth of an oxide that ends a real window. The cycles ended sooner only where they repeated exactly, or were very slow to integrate. Any others are marked as still changing if their deposit varied by over 5% plus 0.005 atoms a nm² in the last 30, unless they swing. A swing's mean can depend on the time steps. Bare foreign adatoms that are under 1e-20 a site name no solid, unless the face also holds islands of them, or bare carbon chains.", "crowding": "A fragment's binding weakens as in DFT's layers of it, or of one with the same two or more atoms other than H, and steeply beyond the densest, which a small cell can make too sharp for a large ligand. Any other, and NH3, is raised by the layer's spreading pressure times its van der Waals footprint, and if it's volatile by at most its binding. Any attraction in DFT's layers is left out, unless single atoms gather into islands. A gas with a calculated vapour pressure counts as volatile above 1e-4 Pa, a sharp switch that can itself start or stop the growth. Only this cycle's own layers lend their curves, so another cycle on this face may crowd the same fragment differently. A molecule that may lie on top of the layer takes almost no room, so one that evaporates slowly can pile up past a layer. A metal complex's saddle is raised as its reactants are, and any other by the mean of its two sides. There are no hydrogen bonds between unlike species, so NH3 and H2O are hindered too much. In 5678 of our rev-vdW-DF2 calculations of a fragment or a saddle in a layer of another, made after this rule was chosen, the mean rise was 0.52 eV, and 0.80 eV by this rule, whose mean error was 0.50 eV (77% of the rises' mean size). 40% of those layers were of O, CO, Cl or F, and 75% on pure metals. A full layer can jam, since a step's products need their whole size in it, which can give a false lack of growth. Growth can be very sensitive to those sizes: making one residue 7% smaller cut one cycle's a hundredfold, and giving fragments that differ only in H their own sizes, in place of one, moved some onsets by over 200 K, in several functionals alike. The model also assumes that H crowds only H, that bare metal atoms crowd only each other, that a co-reactant's own O, N, halogen, Si, B, Al or Zn species crowd only each other (but for O beside a halide or oxide precursor), and that all the rest crowd each other. In DFT's layers those groups do crowd each other. The assumption stands in for a real layer's defects and for reactions on top of it, so the groups' amounts can add up to more than a real face holds. One further run has a single group. Where a layer was calculated in two cells, and its lone fragment binds more strongly in the wider one than in the narrower, that gain is left out, as is any smaller repulsion. MoO and MoOH take MoO2's curve, scaled by their footprints."}, "checks_against_measurements": ["This model missed our pass mark against published processes (70% of each outcome right, and temperatures within 50 K, better than guessing their median and 75% in order). So did an earlier version, whose cases guided its changes. It ran at its own doses, on flat faces, and is fitted to no case, but wasn't built blind to any. Growth counted, self-limited or not, at any temperature that the paper tried, unless one foreign solid stayed favoured. The figures are rev-vdW-DF2's. Its new cases are too few for a pass. Of 6 processes that grew the metal, it grew it in 3, but all of those are just old cases with one more dose. In 6 that grew an oxide or a nitride, it grew no metal, but nothing else either. For 7 precursors, its temperatures of decomposition were a mean 219 K from the published ones (42% of the absolute temperature; +162 K with its sign), or 120 K (23%; +40 K) if their carbon can become graphite, against 85 K for guessing their median. Many of the published ones are only upper bounds, and one is disputed. On the old cases, which are no test of the changes, it grew the metal in 19 of the 24 that did (RPBE in 4, and rev-vdW-DF2 in 2 if every adsorbate crowds every other), and wrongly in 3 of the 11 that didn't. It was off by 78 K (16%; +58 K) in 18 lowest reported temperatures of growth, against 47 K for guessing, and by 267 K (50%; +255 K) in 8 of decomposition, or 126 K (24%; +37 K) with graphite, against 86 K. Temperatures outside 50 to 650 °C count as those ends, and without graphite 9 of the 15 precursors didn't decompose below 650 °C. Most of the processes that grew the metal burn the ligands of Ru, Rh or Ir, and none confirms the model's growth from a chloride, or of a silicide or an aluminide.", "The model also missed our pass mark on published processes for Co, Cu, Ni, Pt, W and four nitrides, with no silicide or aluminide among them. They were listed beforehand, but the model was then changed after runs on closely related cycles, and a few weren't calculated. In rev-vdW-DF2 it grew the metal in 13 of 15 that did (7 if every adsorbate crowds every other, and 4 in RPBE), though two of those were only a Cu precursor's own decomposition. The count stayed at 13 until more of nitrogen's steps were added, which made it 14, but that came after these results had been seen, so the gain is no test. It grew the metal in just 2 of 12 more that had been set aside as poorer tests. It grew a conducting nitride in 2 of 10 that did, and only from 450 °C. Of 28 that gave an oxide, another nitride or nothing, it wrongly grew the conductor in 11 (4 with that crowding), and nothing in 14. With O₂ or O₃ as the only co-reactant, all 12 processes of Co, Cu, Ni and W really gave oxides, but it gave the metal in 7. It was off by a mean 122 K (23% of the absolute temperature; +89 K with its sign) in 11 lowest reported temperatures of growth, most of all on the nitrides, against 79 K for guessing their median. In 11 temperatures of decomposition, many only bounds and none on Cu or Ni, it was off by 264 K (51%; +264 K), or 135 K (26%; +84 K) with graphite, against 66 K. Those figures count as 650 °C the 2 that didn't grow below that, and the 7 that didn't decompose (1 with graphite).", "Against the tabulated enthalpies of 26 whole reactions of 12 precursors (halides, carbonyls and RuO₄), for each molecule of precursor, the mean absolute error was 1.57 eV (47% of the mean size) in rev-vdW-DF2, 1.59 (47%) in r²SCAN+rVV10, 1.94 (57%) in optB88-vdW and 1.76 (52%) in RPBE. Every one was too far uphill in every method, so the methods' spread doesn't show this error. VASP repeated three of them in all but RPBE, and was a further 0.05 to 0.36 eV uphill (2% to 13% of the error). In rev-vdW-DF2, 93 differences between them of over 0.3 eV (5.1 on average) were 15% off, and 95% had the right sign. So rev-vdW-DF2 missed our pass mark (0.5 eV and 15%). For 3 that burn two precursors' ligands, the mean absolute error was 5.53 eV (8.9% of the mean size) in rev-vdW-DF2, 4.46 (7.1%) in r²SCAN+rVV10, 5.67 (9.1%) in optB88-vdW and 4.88 (7.8%) in RPBE. So rev-vdW-DF2 missed our pass mark (the same).", "Against 15 barriers of small molecules on Ru, Rh, Ir and NiAl, derived from measurements (three are those of functionals that match molecular beams, one of them RPBE), the mean absolute error was 0.41 eV (46% of the mean size) in rev-vdW-DF2, 0.50 (55%) in r²SCAN+rVV10, 0.35 (39%) in optB88-vdW and 0.16 (18%) in RPBE. On average rev-vdW-DF2 put the 7 from the gas 0.56 eV (77%) too low, the 5 splittings on the surface 0.29 eV (31%) too low and the 3 recombinations 0.28 eV (22%) too high. In rev-vdW-DF2, 29 differences between them of over 0.2 eV (0.87 on average) were 58% off, and 86% had the right sign. So rev-vdW-DF2 missed our pass mark (0.2 eV and 25%, with differences under 50% off and 85% right in sign). RPBE met it. Trends between faces are barely tested. No measured case had a halogen, a precursor or a large ligand, or was on Mo or a silicide.", "Against 9 binding energies of H, O and small molecules on Ru, Rh and Ir, derived from measurements, the mean absolute error was 0.33 eV (29% of the mean size) in rev-vdW-DF2, 0.49 (43%) in r²SCAN+rVV10, 0.33 (29%) in optB88-vdW and 0.29 (25%) in RPBE. In rev-vdW-DF2, all of them were too strong. RPBE's error is mostly that of NH₃ and two alkanes, which it binds too weakly or not at all. In rev-vdW-DF2, 7 differences between them of over 0.2 eV (0.61 on average) were 25% off, and 100% had the right sign. So rev-vdW-DF2 missed our pass mark (0.2 eV and 25%, with differences under 50% off and 85% right in sign). Trends between faces are barely tested. No measured case had a halogen, a precursor or a large ligand, or was on Mo or a compound."], "this_network": {"fragments": 84, "steps": {"with a saddle": 154, "with no saddle on their lowest proposed path": 3, "with an estimated top": 5, "dropped, since a fragment of theirs falls apart by itself": 1, "left out for want of a value": 1}, "layers": 13, "left_out": ["Mo(acac)2* + O* → Mo(CH3C(O)CHC(CH2)O)(acac)* + OH*"]}, "how_steps_are_given": "Each functional's list is the reaction energy and the barrier (electronic, in eV), and log10 of the rate constant per second at 200, 300 and 400 °C. All are for the bare face, and count from reactants that lie apart, so crowding changes them. A rate is the constant times each reactant's coverage, and a landing's is for one site at its dose's pressure. The bonds and the prefactor are rev-vdW-DF2's, and the prefactor goes with the electronic barrier at 300 °C. The lists of fastest steps rank only scissions, chosen transfers and desorption, and not additions or most other reverse steps, which may be faster.", "cycle": {"simulation": "rev-vdW-DF2's at 400 °C", "outcome": "no growth of Mo, with solid C favoured", "route": "A closed route for one unit of film, which doesn't run at any useful rate. It's pieced together from the commonest steps in any of that simulation's cycles, with a preference for taking up a co-reactant and for ordinary by-products.", "net": {"reaction": "MoO2(acac)2(g) + 1/2 CH3OH(g) → Mo(s) + 13/2 CO(g) + 4 CH4(g)", "electronic energy, and free energy at 200, 300 and 400 °C with each gas at 1 bar, in eV": {"rev-vdW-DF2": [7.03, -0.16, -1.51, -2.83], "r²SCAN+rVV10": [7.55, 0.36, -0.99, -2.31], "optB88-vdW": [6.9, -0.29, -1.63, -2.96], "RPBE": [4.76, -2.43, -3.77, -5.1]}, "agreement": "The functionals agree on the sign at 300 °C, where they differ by up to 2.78 eV, or 141% of its mean size.", "by_other_methods": {"about": "Enthalpy at 298 K, partly from measurement. The gases and the solid's free atoms are in each method, in Gaussians, with rev-vdW-DF2's vibrations. The atoms condense by their elements' measured enthalpies of sublimation (CRC Handbook, 2000), and a compound forms from its elements in rev-vdW-DF2. It has no spin–orbit coupling, whose lowering of a heavy atom would put deposition further downhill. No rate or simulation uses it. Against the tabulated enthalpies of 12 reductions of gaseous halides and oxides by H₂, the mean absolute error was 0.46 eV (20% of the mean size) in ωB97M-V, 0.55 (23%) in ωB97M(2) and 0.35 (15%) in CCSD(T). So ωB97M-V missed our pass mark (0.5 eV and 15%). On the 26 reactions by which the slabs' methods were checked, the mean absolute error was 0.72 eV (21% of the mean size) in ωB97M-V, 0.85 (25%) in ωB97M(2) and 0.32 (9.4%) in CCSD(T). On the 3 that burn ligands, the mean absolute error was 1.68 eV (2.7% of the mean size) in ωB97M-V, 1.68 (2.7%) in ωB97M(2) and 0.32 (2.1%) in CCSD(T) (on the 1 that gave a value). No scored case had Rh or Ir.", "enthalpy_at_25_°C_eV": {"CCSD(T)": 2.88, "ωB97M-V": 2.74, "ωB97M(2)": 3.48}}}, "doses": [{"dose": "MoO2(acac)2", "sum": "MoO2(acac)2(g) → Mo(s) + 6 CO(g) + 2 C2* + 14 H*", "steps": [{"step": "MoO2(acac)2(g) → MoO2(acac)2*", "rev-vdW-DF2": [-6.98, 0.0, 3.7, 3.6, 3.6], "r²SCAN+rVV10": [-7.83, 0.0, 3.7, 3.6, 3.6], "optB88-vdW": [-6.87, 0.0, 3.7, 3.6, 3.6], "RPBE": [-3.45, 0.0, 3.7, 3.6, 3.6]}, {"step": "MoO2(acac)2* → MoO2(acac)* + acac*", "note": "Its lowest proposed path had no saddle. Any further barrier is the height of a pose on that path over the lowest one.", "rev-vdW-DF2": [-1.28, 0.2, 10.1, 10.6, 11.0], "r²SCAN+rVV10": [-1.36, 0.17, 10.3, 10.8, 11.1], "optB88-vdW": [-1.16, 0.17, 10.4, 10.9, 11.2], "RPBE": [-0.98, 0.15, 10.6, 11.0, 11.3], "log10_prefactor": 12.3}, {"step": "MoO2(acac)* → MoO2* + acac*", "note": "Its lowest proposed path only rose, with no saddle, so the barrier is a lower bound for that path.", "rev-vdW-DF2": [-0.58, 0.55, 7.5, 8.5, 9.2], "r²SCAN+rVV10": [-0.59, 0.65, 6.5, 7.6, 8.5], "optB88-vdW": [-0.58, 0.5, 8.1, 9.0, 9.6], "RPBE": [-0.68, 0.45, 8.6, 9.4, 10.0], "log10_prefactor": 13.4}, {"step": "acac* → CH3C(O)CHC(CH2)O* + H*", "times": "2", "rev-vdW-DF2": [-0.37, 0.37, 10.1, 10.5, 10.8], "r²SCAN+rVV10": [-0.5, 0.35, 10.2, 10.6, 10.9], "optB88-vdW": [-0.38, 0.43, 9.4, 10.0, 10.3], "RPBE": [-0.26, 0.55, 8.1, 8.9, 9.4], "bonds_at_the_saddle": "C–H 1.55 Å", "log10_prefactor": 13.7}, {"step": "CH3C(O)CHC(CH2)O* → CH2C(O)CHC(CH2)O* + H*", "times": "2", "rev-vdW-DF2": [-0.37, 0.24, 11.1, 11.3, 11.5], "r²SCAN+rVV10": [-0.45, 0.22, 11.2, 11.4, 11.6], "optB88-vdW": [-0.3, 0.31, 10.3, 10.7, 10.9], "RPBE": [-0.35, 0.35, 9.9, 10.4, 10.7], "bonds_at_the_saddle": "C–H 1.51 Å", "log10_prefactor": 13.4}, {"step": "CH2C(O)CHC(CH2)O* → CH2C(O)CHC(CH)O* + H*", "times": "2", "rev-vdW-DF2": [0.02, 0.93, 4.6, 6.1, 7.1], "r²SCAN+rVV10": [0.0, 1.04, 3.5, 5.1, 6.3], "optB88-vdW": [0.04, 1.01, 3.8, 5.4, 6.5], "RPBE": [0.04, 0.99, 3.9, 5.5, 6.7], "bonds_at_the_saddle": "C–H 1.63 Å", "log10_prefactor": 14.3}, {"step": "CH2C(O)CHC(CH)O* → CH2C(O)CHC(C)O* + H*", "times": "2", "rev-vdW-DF2": [-0.79, 0.28, 11.2, 11.5, 11.7], "r²SCAN+rVV10": [-0.91, 0.26, 11.4, 11.6, 11.8], "optB88-vdW": [-0.64, 0.46, 9.3, 9.9, 10.3], "RPBE": [-0.56, 0.54, 8.3, 9.1, 9.7], "bonds_at_the_saddle": "C–H 1.49 Å", "log10_prefactor": 13.9}, {"step": "CH2C(O)CHC(C)O* → CHC(O)CHC(C)O* + H*", "times": "2", "rev-vdW-DF2": [0.12, 1.17, 2.6, 4.5, 5.9], "r²SCAN+rVV10": [0.09, 1.28, 1.4, 3.5, 5.0], "optB88-vdW": [0.12, 1.17, 2.6, 4.5, 5.9], "RPBE": [0.16, 1.23, 2.0, 4.0, 5.4], "bonds_at_the_saddle": "C–H 1.85 Å", "log10_prefactor": 14.8}, {"step": "CHC(O)CHC(C)O* → CC(O)CHC(C)O* + H*", "times": "2", "rev-vdW-DF2": [0.1, 0.91, 5.3, 6.7, 7.7], "r²SCAN+rVV10": [0.07, 0.96, 4.8, 6.3, 7.4], "optB88-vdW": [0.19, 1.04, 3.9, 5.6, 6.8], "RPBE": [0.29, 1.05, 3.7, 5.4, 6.6], "bonds_at_the_saddle": "C–H 1.41 Å", "log10_prefactor": 14.7}, {"step": "CC(O)CHC(C)O* → CC(O)CHCO* + C*", "times": "2", "rev-vdW-DF2": [-0.14, 0.93, 4.2, 5.8, 7.0], "r²SCAN+rVV10": [-0.16, 0.97, 3.8, 5.5, 6.7], "optB88-vdW": [-0.19, 1.03, 3.1, 5.0, 6.3], "RPBE": [-0.33, 0.82, 5.4, 6.8, 7.8], "bonds_at_the_saddle": "C–C 2.05 Å", "log10_prefactor": 14.0}, {"step": "CC(O)CHCO* → CHC(C)O* + CO*", "times": "2", "rev-vdW-DF2": [-0.12, 0.75, 5.5, 6.8, 7.8], "r²SCAN+rVV10": [-0.16, 0.75, 5.5, 6.8, 7.8], "optB88-vdW": [-0.04, 0.83, 4.7, 6.2, 7.2], "RPBE": [-0.1, 0.8, 5.0, 6.4, 7.4], "bonds_at_the_saddle": "C–C 1.81 Å", "log10_prefactor": 13.5}, {"step": "CHC(C)O* → CC(C)O* + H*", "times": "2", "rev-vdW-DF2": [0.38, 1.23, 1.1, 3.2, 4.6], "r²SCAN+rVV10": [0.3, 1.25, 0.8, 3.0, 4.5], "optB88-vdW": [0.39, 1.27, 0.6, 2.8, 4.3], "RPBE": [0.46, 1.36, -0.3, 2.0, 3.7], "bonds_at_the_saddle": "C–H 1.60 Å", "log10_prefactor": 13.9}, {"step": "MoO2* → MoO* + O*", "rev-vdW-DF2": [0.47, 1.13, 1.3, 3.4, 4.8], "r²SCAN+rVV10": [0.54, 1.25, 0.0, 2.3, 3.9], "optB88-vdW": [0.49, 1.12, 1.4, 3.5, 4.9], "RPBE": [0.42, 0.93, 3.4, 5.1, 6.3], "bonds_at_the_saddle": "Mo–O 2.90 Å", "log10_prefactor": 13.3}, {"step": "MoO* → Mo(s) + O*, as at a kink, with no saddle by assumption", "reaction_energy_eV": {"rev-vdW-DF2": -0.01, "r²SCAN+rVV10": -0.02, "optB88-vdW": 0.01, "RPBE": 0.3}}, {"step": "CC(C)O* + O* → CC(O)CO*", "times": "2", "rev-vdW-DF2": [0.86, 1.67, -5.0, -1.9, 0.3], "r²SCAN+rVV10": [0.88, 1.79, -6.3, -2.9, -0.6], "optB88-vdW": [0.85, 1.66, -4.8, -1.8, 0.4], "RPBE": [0.7, 1.54, -3.6, -0.8, 1.3], "bonds_at_the_saddle": "C–O 1.91 Å", "log10_prefactor": 12.8}, {"step": "CC(O)CO* → CCO* + CO*", "times": "2", "rev-vdW-DF2": [-0.69, 0.6, 7.4, 8.5, 9.3], "r²SCAN+rVV10": [-0.59, 0.63, 7.2, 8.3, 9.1], "optB88-vdW": [-0.62, 0.63, 7.1, 8.2, 9.0], "RPBE": [-0.91, 0.51, 8.4, 9.3, 9.9], "bonds_at_the_saddle": "C–C 1.88 Å", "log10_prefactor": 13.8}, {"step": "CCO* → C2* + O*", "times": "2", "rev-vdW-DF2": [-1.1, 0.66, 6.5, 7.6, 8.5], "r²SCAN+rVV10": [-1.18, 0.64, 6.6, 7.8, 8.6], "optB88-vdW": [-1.12, 0.63, 6.7, 7.9, 8.7], "RPBE": [-0.87, 0.75, 5.5, 6.8, 7.8], "bonds_at_the_saddle": "C–O 1.70 Å", "log10_prefactor": 13.4}, {"step": "C* + O* → CO*", "times": "2", "rev-vdW-DF2": [0.9, 1.55, -2.9, -0.1, 1.9], "r²SCAN+rVV10": [0.99, 1.65, -4.0, -1.0, 1.2], "optB88-vdW": [0.9, 1.55, -3.0, -0.1, 1.9], "RPBE": [0.62, 1.44, -1.8, 0.8, 2.7], "bonds_at_the_saddle": "C–O 1.76 Å", "log10_prefactor": 13.5}, {"step": "CO* → CO(g)", "times": "6", "rev-vdW-DF2": [2.03, 2.03, -5.0, -1.3, 1.3], "r²SCAN+rVV10": [2.18, 2.18, -6.6, -2.6, 0.1], "optB88-vdW": [1.92, 1.92, -3.8, -0.3, 2.1], "RPBE": [1.42, 1.42, 1.5, 4.0, 5.8], "log10_prefactor": 16.6}]}, {"dose": "CH3OH", "sum": "1/2 CH3OH(g) + 2 C2* + 14 H* → 1/2 CO(g) + 4 CH4(g)", "steps": [{"step": "CH3OH(g) → CH3OH*", "times": "1/2", "rev-vdW-DF2": [-0.91, 0.0, 5.2, 5.1, 5.1], "r²SCAN+rVV10": [-1.03, 0.0, 5.2, 5.1, 5.1], "optB88-vdW": [-0.93, 0.0, 5.2, 5.1, 5.1], "RPBE": [-0.39, 0.0, 5.2, 5.1, 4.9]}, {"step": "CH3OH* → CH3O* + H*", "times": "1/2", "rev-vdW-DF2": [-1.11, 0.43, 10.4, 10.8, 11.2], "r²SCAN+rVV10": [-1.26, 0.49, 9.7, 10.3, 10.7], "optB88-vdW": [-1.16, 0.43, 10.3, 10.8, 11.1], "RPBE": [-0.92, 0.54, 9.2, 9.9, 10.4], "bonds_at_the_saddle": "O–H 1.31 Å", "log10_prefactor": 14.6}, {"step": "CH3O* → CH3* + O*", "times": "4", "rev-vdW-DF2": [-1.02, 1.23, 0.7, 2.8, 4.3], "r²SCAN+rVV10": [-1.13, 1.37, -0.8, 1.6, 3.3], "optB88-vdW": [-0.97, 1.27, 0.3, 2.5, 4.0], "RPBE": [-0.76, 1.34, -0.5, 1.8, 3.5], "bonds_at_the_saddle": "C–O 1.93 Å", "log10_prefactor": 13.6}, {"step": "C2* + O* → CCO*", "times": "2", "rev-vdW-DF2": [1.1, 1.76, -5.7, -2.5, -0.2], "r²SCAN+rVV10": [1.18, 1.82, -6.4, -3.0, -0.7], "optB88-vdW": [1.12, 1.76, -5.7, -2.5, -0.2], "RPBE": [0.87, 1.62, -4.3, -1.2, 0.9], "bonds_at_the_saddle": "C–O 1.70 Å", "log10_prefactor": 13.0}, {"step": "CCO* → CO* + C*", "times": "2", "rev-vdW-DF2": [0.58, 0.72, 5.8, 7.1, 8.0], "r²SCAN+rVV10": [0.63, 0.75, 5.5, 6.9, 7.8], "optB88-vdW": [0.54, 0.69, 6.2, 7.4, 8.3], "RPBE": [0.52, 0.65, 6.6, 7.7, 8.6], "bonds_at_the_saddle": "C–C 2.15 Å", "log10_prefactor": 13.5}, {"step": "CH3* + H* → CH4*", "times": "4", "rev-vdW-DF2": [0.36, 1.0, 3.0, 5.0, 6.3], "r²SCAN+rVV10": [0.49, 1.17, 1.3, 3.5, 5.1], "optB88-vdW": [0.31, 1.01, 3.0, 4.9, 6.3], "RPBE": [0.09, 0.86, 4.6, 6.2, 7.4], "bonds_at_the_saddle": "C–H 1.59 Å", "log10_prefactor": 13.8}, {"step": "CH4* → CH4(g)", "times": "4", "rev-vdW-DF2": [0.18, 0.18, 11.3, 11.5, 11.6], "r²SCAN+rVV10": [0.27, 0.27, 10.4, 10.7, 10.9], "optB88-vdW": [0.2, 0.2, 11.1, 11.3, 11.4], "RPBE": [-0.12, 0.0, 13.0, 13.1, 13.1], "log10_prefactor": 13.1}, {"step": "C* + O* → CO*", "times": "2", "values": "as above"}, {"step": "CO* + H* → HCO*", "times": "7/2", "rev-vdW-DF2": [0.59, 0.68, 5.5, 6.7, 7.6], "r²SCAN+rVV10": [0.62, 0.72, 5.1, 6.4, 7.4], "optB88-vdW": [0.56, 0.71, 5.2, 6.5, 7.5], "RPBE": [0.56, 0.67, 5.6, 6.8, 7.7], "bonds_at_the_saddle": "C–H 1.41 Å", "log10_prefactor": 12.8}, {"step": "HCO* + H* → HCHO*", "times": "7/2", "rev-vdW-DF2": [-0.05, 0.5, 7.3, 8.3, 9.0], "r²SCAN+rVV10": [0.0, 0.57, 6.6, 7.7, 8.5], "optB88-vdW": [-0.11, 0.5, 7.4, 8.4, 9.0], "RPBE": [-0.05, 0.53, 7.0, 8.1, 8.8], "bonds_at_the_saddle": "C–H 1.63 Å", "log10_prefactor": 12.7}, {"step": "HCHO* + H* → CH3O*", "times": "7/2", "rev-vdW-DF2": [0.14, 0.78, 4.6, 6.0, 7.0], "r²SCAN+rVV10": [0.19, 0.86, 3.7, 5.3, 6.4], "optB88-vdW": [0.09, 0.83, 4.0, 5.6, 6.7], "RPBE": [0.02, 0.83, 4.0, 5.6, 6.6], "bonds_at_the_saddle": "C–H 1.58 Å", "log10_prefactor": 12.9}, {"step": "CO* → CO(g)", "times": "1/2", "values": "as above"}]}]}, "competing_reactions": {"fastest_steps_of_each_reactant_and_ligand": {"MoO2(acac)2*": [{"step": "MoO2(acac)2* → MoO2(CH3C(O)CHC(CH2)O)(acac)* + H*", "rev-vdW-DF2": [-1.27, 0.3, 10.7, 11.1, 11.4], "r²SCAN+rVV10": [-1.42, 0.31, 10.6, 11.0, 11.3], "optB88-vdW": [-1.08, 0.34, 10.3, 10.8, 11.1], "RPBE": [-0.53, 0.34, 10.4, 10.8, 11.1], "bonds_at_the_saddle": "C–H 1.55 Å", "log10_prefactor": 13.8}, {"step": "MoO2(acac)2* → MoO2(acac)* + acac*", "values": "as above"}, {"step": "MoO2(acac)2* → MoO(acac)2* + O*", "note": "Its top isn't a converged saddle, but is held where a learned potential's was.", "rev-vdW-DF2": [-0.91, 0.5, 7.4, 8.4, 9.2], "r²SCAN+rVV10": [-0.94, 0.49, 7.4, 8.4, 9.2], "optB88-vdW": [-0.79, 0.5, 7.4, 8.4, 9.1], "RPBE": [-0.48, 0.51, 7.2, 8.3, 9.0], "log10_prefactor": 12.8}, {"step": "MoO2(acac)2* → MoO2(acac)2(g)", "rev-vdW-DF2": [6.98, 6.98, -52.7, -39.5, -30.3], "r²SCAN+rVV10": [7.83, 7.83, -61.8, -47.0, -36.7], "optB88-vdW": [6.87, 6.87, -51.6, -38.6, -29.5], "RPBE": [3.45, 3.45, -15.1, -8.5, -3.9], "log10_prefactor": 21.8}], "CH3OH*": [{"step": "CH3OH* + O* → CH3O* + OH*", "rev-vdW-DF2": [-0.49, 0.0, 13.0, 13.1, 13.1], "r²SCAN+rVV10": [-0.61, 0.0, 13.0, 13.1, 13.1], "optB88-vdW": [-0.56, 0.0, 13.0, 13.1, 13.1], "RPBE": [-0.53, 0.0, 13.0, 13.1, 13.1], "bonds_at_the_saddle": "O–H 1.13 Å, H–O 1.31 Å", "log10_prefactor": 13.1}, {"step": "acac* + CH3OH* → Hacac* + CH3O*", "rev-vdW-DF2": [-0.02, 0.1, 11.8, 11.8, 11.8], "r²SCAN+rVV10": [-0.08, 0.13, 11.4, 11.5, 11.6], "optB88-vdW": [-0.06, 0.05, 12.2, 12.2, 12.2], "RPBE": [0.14, 0.22, 10.4, 10.7, 10.9], "bonds_at_the_saddle": "O–H 1.35 Å, O–H 1.11 Å", "log10_prefactor": 12.7}, {"step": "CH3OH* → CH3O* + H*", "values": "as above"}, {"step": "CH3OH* → CH3OH(g)", "rev-vdW-DF2": [0.91, 0.91, 6.9, 8.4, 9.4], "r²SCAN+rVV10": [1.03, 1.03, 5.5, 7.3, 8.5], "optB88-vdW": [0.93, 0.93, 6.6, 8.2, 9.2], "RPBE": [0.39, 0.39, 12.4, 12.9, 13.1], "log10_prefactor": 16.3}], "acac*": [{"step": "acac* + CH3OH* → Hacac* + CH3O*", "values": "as above"}, {"step": "acac* → CH3C(O)CHC(CH2)O* + H*", "values": "as above"}, {"step": "acac* + O* → CH3C(O)CHC(CH2)O* + OH*", "rev-vdW-DF2": [0.25, 0.78, 5.5, 6.7, 7.5], "r²SCAN+rVV10": [0.14, 0.81, 5.3, 6.5, 7.4], "optB88-vdW": [0.22, 0.84, 4.9, 6.2, 7.1], "RPBE": [0.14, 0.84, 4.9, 6.2, 7.1], "bonds_at_the_saddle": "C–H 1.47 Å, H–O 1.31 Å", "log10_prefactor": 13.6}]}, "the_precursor_alone": {"about": "One dose and purge of the precursor on the clean face at 400 °C, in rev-vdW-DF2's simulation.", "gases_given_off_less_taken_up_per_nm2": {"H2(g)": 18, "CO(g)": 15, "MoO2(acac)2(g)": -2.6}, "left_on_each_nm2": {"C2*": 5.2, "Mo*": 0.97, "O*": 0.32, "CC(C)O*": 0.28, "MoO2*": 0.051}, "one_of_its_routes": "MoO2(acac)2(g) → Mo(s) + 6 CO(g) + 7 H2(g) + 2 C2*", "steps": [{"step": "MoO2(acac)2(g) → MoO2(acac)2*", "values": "as above"}, {"step": "MoO2(acac)2* → MoO2(acac)* + acac*", "values": "as above"}, {"step": "MoO2(acac)* → MoO2* + acac*", "values": "as above"}, {"step": "acac* → CH3C(O)CHC(CH2)O* + H*", "times": "2", "values": "as above"}, {"step": "CH3C(O)CHC(CH2)O* → CH2C(O)CHC(CH2)O* + H*", "times": "2", "values": "as above"}, {"step": "CH2C(O)CHC(CH2)O* → CH2C(O)CHC(CH)O* + H*", "times": "2", "values": "as above"}, {"step": "CH2C(O)CHC(CH)O* → CH2C(O)CHC(C)O* + H*", "times": "2", "values": "as above"}, {"step": "CH2C(O)CHC(C)O* → CHC(O)CHC(C)O* + H*", "times": "2", "values": "as above"}, {"step": "CHC(O)CHC(C)O* → CC(O)CHC(C)O* + H*", "times": "2", "values": "as above"}, {"step": "CC(O)CHC(C)O* → CC(O)CHCO* + C*", "times": "2", "values": "as above"}, {"step": "CC(O)CHCO* → CHC(C)O* + CO*", "times": "2", "values": "as above"}, {"step": "CHC(C)O* → CC(C)O* + H*", "times": "2", "values": "as above"}, {"step": "MoO2* → MoO* + O*", "values": "as above"}, {"step": "MoO* → Mo(s) + O*, as at a kink, with no saddle by assumption", "values": "as above"}, {"step": "2 H* → H2*", "times": "7", "rev-vdW-DF2": [0.9, 1.0, 2.9, 4.7, 6.0], "r²SCAN+rVV10": [1.05, 1.12, 1.6, 3.7, 5.1], "optB88-vdW": [0.91, 1.03, 2.6, 4.5, 5.8], "RPBE": [0.9, 1.0, 2.9, 4.7, 6.0], "bonds_at_the_saddle": "H–H 1.21 Å", "log10_prefactor": 13.5}, {"step": "H2* → H2(g)", "times": "7", "rev-vdW-DF2": [0.22, 0.22, 12.4, 12.7, 12.9], "r²SCAN+rVV10": [0.3, 0.3, 11.6, 12.0, 12.3], "optB88-vdW": [0.19, 0.19, 12.8, 13.0, 13.1], "RPBE": [0.03, 0.03, 13.0, 13.1, 13.1], "log10_prefactor": 14.7}, {"step": "CC(C)O* + O* → CC(O)CO*", "times": "2", "values": "as above"}, {"step": "CC(O)CO* → CCO* + CO*", "times": "2", "values": "as above"}, {"step": "CCO* → C2* + O*", "times": "2", "values": "as above"}, {"step": "C* + O* → CO*", "times": "2", "values": "as above"}, {"step": "CO* → CO(g)", "times": "6", "values": "as above"}]}, "by_thermodynamics": {"about": "Each reactant's most favourable overall reaction by itself or with the film, whatever its rate, among the calculated solids and this network's gases, by rev-vdW-DF2's free energy at 300 °C.", "MoO2(acac)2": {"reaction": "22 Mo(s) + MoO2(acac)2(g) → 10 Mo2C(s) + 3 MoO2(s) + 7 H2(g)", "electronic energy, and free energy at 200, 300 and 400 °C with each gas at 1 bar, in eV": {"rev-vdW-DF2": [-9.83, -14.19, -14.71, -15.26], "r²SCAN+rVV10": [-9.15, -13.51, -14.02, -14.58], "optB88-vdW": [-9.86, -14.22, -14.74, -15.29], "RPBE": [-4.79, -9.15, -9.66, -10.22]}, "agreement": "The functionals agree on the sign at 300 °C, where they differ by up to 5.08 eV, or 38% of its mean size."}, "CH3OH": {"reaction": "5/2 Mo(s) + CH3OH(g) → Mo2C(s) + 1/2 MoO2(s) + 2 H2(g)", "electronic energy, and free energy at 200, 300 and 400 °C with each gas at 1 bar, in eV": {"rev-vdW-DF2": [-1.41, -2.13, -2.19, -2.26], "r²SCAN+rVV10": [-1.32, -2.03, -2.09, -2.16], "optB88-vdW": [-1.53, -2.25, -2.31, -2.38], "RPBE": [-0.63, -1.35, -1.41, -1.48]}, "agreement": "The functionals agree on the sign at 300 °C, where they differ by up to 0.90 eV, or 45% of its mean size."}}, "decomposition_in_the_gas": {"method": "Single points in Gaussian bases in our DFT code, on PBE0-D3(BJ) structures, for the single steps that a search with the learned potential OrbMol-v2 found likeliest. Saddles have transition-state theory's rates, and bonds that break without one a ceiling, from rejoining at every collision. The rates are for 10 Pa of the vapour in 100 Pa of N2, and are forward ones alone, so less is lost where the products rejoin. Surfaces, chains and routes of several steps aren't counted, and can be far faster. Against 5 measured rates of silanes' and aluminium alkyls' eliminations at high pressure, the rates were off by a mean factor of 18.1 in ωB97M-V, 19.8 in PBE0-D3(BJ) and 86.0 in r²SCAN-D4. As free-energy barriers, in ωB97M-V, 8 differences between them of over 0.2 eV (0.68 on average) were 29% off, and 100% had the right sign. So ωB97M-V missed our pass mark (tenfold, with differences under 50% off and 85% right in sign). No transition metal's rate was checked, nor the slowing at low pressure. These rates aren't in the simulation.", "MoO2(acac)2": {"fastest_at_400_°C": "MoO2(acac)2 → MoO2(CH3C(O)CHC(CH2)O) + Hacac", "log10 of the calculated channels' forward rate per second at 200, 300 and 400 °C": {"ωB97M-V": [-7.6, -4.1, -1.4], "PBE0-D3(BJ)": [-6.2, -2.9, -0.6], "r²SCAN-D4": [-5.9, -2.7, -0.4], "ωB97M(2)": [-8.1, -4.5, -2.0], "CCSD(T)": [-8.0, -4.4, -1.9]}}, "CH3OH": {"fastest_at_400_°C": "CH3OH → CH3 + OH", "log10 of a ceiling on the calculated channels' forward rate per second at 200, 300 and 400 °C": {"ωB97M-V": [-27.2, -20.1, -15.0], "PBE0-D3(BJ)": [-26.3, -19.3, -14.4], "r²SCAN-D4": [-24.5, -17.9, -13.2], "ωB97M(2)": [-27.5, -20.3, -15.2], "CCSD(T)": [-26.8, -19.7, -14.8]}}}}, "simulated_growth": {"about": "Simulated every 25 °C. Growth is the metal's atoms a nm² in the last cycle, and counts from 0.15. It's unlimited, as in chemical vapour deposition, if it's over 30 or if a dose of the precursor by itself still deposits over a quarter as much after 200 to 1,900 s of it, on the shared steps, which lack any traps or routes that this cycle's add. That deposit may then still be changing, by tenfold or more. What one reactant deposits otherwise is named at about that share, and etching is a net loss of the metal. Such rates assume an endless supply of gas. Self-limited growth needn't be saturated, since the cycle may clear the residues that stop a reactant by itself. A window is where growth is self-limited, the metal's share of the deposit is within 9 at.% of the film's, the precursor doesn't go on depositing with its residues, and no foreign solid is named. One is named only if it's favoured at the end of every dose (in unlimited growth, of the precursor's), among the elements and the incomplete set of compounds, nearly all binary, that were calculated. The face also has to hold over one atom a nm² of each of its foreign elements, even if only in whole ligands, so a solid may be favoured within a window too. Of several, the one that gains most for each of its atoms is named, though another may be more stable. Where the cycles swing, and no solid passes that test in all of them, one that passes it in over half of them is named. All four functionals put every checked deposition from a halide, a carbonyl or RuO4 too far uphill, by about half of its enthalpy's mean size, so a lack of growth, or etching, may be false even where they agree.", "doubt": "As the precursor lands, a ligand already lets go of much of its hold on the metal, so its binding includes that, and its first barriers aren't those of the whole molecule. Whether a search finds such a form is partly chance, and can make similar precursors' binding differ by over 2 eV. The precursor's carbon has no sink in the model's main runs, so any that stays shuts the face, and limits the growth by assumption. A lack of deposition by the precursor alone, or a window's upper end, is therefore no sign that it's stable. In the other limit, if its carbon can also become graphite with no barrier, which may be too easy, the precursor alone first goes on depositing at 475 °C in rev-vdW-DF2. Only bare C atoms and chains become graphite, so any other fragments can jam the face, and delay that by over 100 K.", "rev-vdW-DF2": {"outcomes": {"50 °C": "no growth of Mo, with solid MoC favoured", "75 to 600 °C": "no growth of Mo, with solid C favoured", "625 to 650 °C": "no growth of Mo, with solid MoC favoured"}, "°C": [100, 150, 200, 250, 300, 350, 400], "Mo in a cycle": [0, 0.034, 0, 0, 0, 0, 0], "Mo from the precursor alone, with no sink for its carbon": [0, 0, 0, 0, 0.014, 0, 0], "Mo from the precursor alone, if its residues can form solids, and its carbon graphite, with no barrier": [0.02, 0, 0, 0.011, 0, 0, 0], "still_changing_in_the_last_cycle": "150 °C", "C left in broken ligands by its first dose": [14, 12, 11, 8.5, 7.8, 8.1, 11], "at_400_°C_where_the_cycles_give_no_growth": {"left_on_each_nm2": {"C2*": 5.8, "Mo*": 0.97}, "most_limiting_step": "None was confirmed. Making CH3OH* → CH3O* + H* ten times faster both ways raises the growth a few cycles later from 6e-05 to 0.00017, the most of 41 tried that pile up no residue, but that gain fades. Over the last 20 of 200 more cycles the mean growth is 1e-06 with that haste, and 6.5e-06 without. No other step was followed so long."}}, "r²SCAN+rVV10": {"outcomes": {"50 to 75 °C": "no growth of Mo, with solid MoC favoured", "100 to 175 °C": "no growth of Mo, with solid C favoured", "200 °C": "self-limited growth, with solid MoC favoured", "225 to 650 °C": "no growth of Mo, with solid C favoured"}, "°C": [100, 150, 200, 250, 300, 350, 400], "Mo in a cycle": [0, 0, 0.17, 0, 0, 0, 0], "Mo from the precursor alone, with no sink for its carbon": [0, 0, 0, -0.0057, 0.011, 0, 0], "Mo from the precursor alone, if its residues can form solids, and its carbon graphite, with no barrier": [0, 0.017, 0, 0, 0.025, 0, 0], "still_changing_in_the_last_cycle": "200 °C", "C left in broken ligands by its first dose": [9.1, 14, 13, 11, 8.8, 8.2, 8.8], "at_175_°C_where_the_cycles_give_no_growth": {"left_on_each_nm2": {"H*": 2.5, "CC(O)CHC(C)O*": 1.4, "CHC(C)O*": 1.1, "C2*": 1.1}, "most_limiting_step": "None was confirmed. Making CH3OH* + O* → CH3O* + OH* ten times faster both ways raises the growth a few cycles later from 0.0011 to 0.013, the most of 24 tried that pile up no residue, but that gain fades. Over the last 20 of 200 more cycles the mean growth is 0.0011 with that haste, and 0.0016 without. No other step was followed so long."}}, "optB88-vdW": {"outcomes": {"50 to 100 °C": "no growth of Mo, with solid MoC favoured", "125 to 650 °C": "no growth of Mo, with solid C favoured"}, "°C": [100, 150, 200, 250, 300, 350, 400], "Mo in a cycle": [0, 0, 0, 0, 0, 0, 0], "Mo from the precursor alone, with no sink for its carbon": [0.011, 0, 0, 0.012, 0, 0, 0], "Mo from the precursor alone, if its residues can form solids, and its carbon graphite, with no barrier": [0.022, 0.015, 0, 0.081, 0.63, 2.9, 1.7], "where_the_layer_swings_from_cycle_to_cycle_so_that_the_last_ones'_mean_is_given": "75 °C", "C left in broken ligands by its first dose": [14, 13, 11, 8.2, 7.8, 9.1, 12], "at_400_°C_where_the_cycles_give_no_growth": {"left_on_each_nm2": {"C2*": 5.6, "Mo*": 1.2, "CC(C)O*": 0.23}, "most_limiting_step": "None was confirmed. Making CH3OH* → CH3O* + H* ten times faster both ways raises the growth a few cycles later from 0.00015 to 0.00094, the most of 38 tried that pile up no residue, but that gain fades. Over the last 20 of 200 more cycles the mean growth is 1.4e-05 with that haste, and 5.4e-05 without. No other step was followed so long."}}, "RPBE": {"outcomes": {"50 to 225 °C": "no growth of Mo, with solid C favoured", "250 to 650 °C": "no growth of Mo, with solid Mo2C favoured"}, "°C": [100, 150, 200, 250, 300, 350, 400], "Mo in a cycle": [0, 0, 0, 0, 0.015, 0, 0], "Mo from the precursor alone, with no sink for its carbon": [0, 0, 0, 0, 0.023, 0, 0], "Mo from the precursor alone, if its residues can form solids, and its carbon graphite, with no barrier": [0, 0, 0, 0, 0.021, 0.55, 1.6], "still_changing_in_the_last_cycle": "325 °C", "C left in broken ligands by its first dose": [7.0, 6.8, 7.6, 6.9, 6.7, 6.5, 7.3], "at_400_°C_where_the_cycles_give_no_growth": {"left_on_each_nm2": {"C2*": 5.8, "Mo*": 1.9}, "most_limiting_step": "None was found within a few cycles, but making CC(C)O* + O* → CC(O)CO* ten times faster both ways helps later. Over the last 20 of 200 more cycles the mean growth is 4.9e-06 with that haste, and 1.1e-06 without. No other step was followed so long."}}, "rev-vdW-DF2, if every adsorbate crowds every other": {"50 to 100 °C": "no growth of Mo, with solid MoC favoured", "125 to 475 °C": "no growth of Mo, with solid C favoured", "500 to 650 °C": "no growth of Mo, with solid MoC favoured"}}, "one_simulated_cycle": {"about": "Cycle 100 of rev-vdW-DF2's simulation at 400 °C, on each nm². Only the largest amounts are given.", "doses": [{"dose": "MoO2(acac)2", "gases_given_off_less_taken_up": {}, "left_after_its_purge": {"C2*": 5.8, "Mo*": 0.97}}, {"dose": "CH3OH", "gases_given_off_less_taken_up": {"H2(g)": 54, "CH3OH(g)": -31, "CO(g)": 24, "HCHO(g)": 6.7}, "left_after_its_purge": {"C2*": 5.8, "Mo*": 0.97}}]}, "simulated_window_up_to_400_°C": {"rev-vdW-DF2": "none", "r²SCAN+rVV10": "none", "optB88-vdW": "none", "RPBE": "none", "agreement": "No functional has one.", "rev-vdW-DF2, if every adsorbate crowds every other": "none", "rev-vdW-DF2, if the steps whose tops weren't found have no barrier": "none", "self-limited growth, without the window's other conditions": {"rev-vdW-DF2": "none", "r²SCAN+rVV10": "200 °C", "optB88-vdW": "none", "RPBE": "none"}}}